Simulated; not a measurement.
{"formula": "Sc5Pd2Pt", "space_group": "I4/mcm", "property": "Bader charges", "method": {"name": "r²SCAN, with Bader's analysis of the density", "program": "our DFT code", "known_error": "In our tests on over 100 crystals, our DFT code's and VASP's mean charges of an element differed by 0.01 e in the median, and by about 0.3 e at most, in perchlorates, where our DFT code's match a calculation with all the electrons."}, "notes": ["A Bader charge is not an oxidation state: in a salt it's usually smaller, and in an alloy it also counts how the atoms share the space.", "Our own script averages the atoms' charges, and gives any maximum of the density on a bond between two like atoms of a non-metal or metalloid to those atoms.", "Electrons between the atoms, as in an electride, count as an atom's unless the density has a maximum there.", "The values leave out spin–orbit coupling."], "caution": "The crystal's structure or ground state is in some doubt; see the notes after the results.", "structure": {"cell": {"a": 6.79, "c": 13.881}, "sites": [["Sc", "4c", 0, 0, 0], ["Sc", "16l", 0.1703, 0.6703, 0.1517], ["Pd", "8h", 0.3634, 0.8634, 0], ["Pt", "4a", 0, 0, 0.25]], "relaxed_in": "r²SCAN", "starting_structure": "a calculated one from the Alexandria database"}, "values": {"mean_charges_e": {"Sc": 1.44, "Pd": -1.99, "Pt": -3.22}, "mean_basin_volumes_Å3": {"Sc": 12.9, "Pd": 28.1, "Pt": 39.4}}, "ground_state": {"method": "r²SCAN", "program": "our DFT code", "energy_above_hull_meV_per_atom": 65, "magnetic_order": "ferromagnetic", "kind_of_order_is_decided_in_this_method": false}, "notes_on_the_results": {"notes": ["The remaining notes are on the crystal's structure and ground state.", "DFT often gives a metal weak moments that the real one lacks, so this one's may not be real."]}, "run_times": {"this_property": ["Our DFT code, r²SCAN single point with Bader charges (16 atoms, 288 k-points, spin-polarised): 76 s on 16 vCPUs (Intel Xeon)."]}}